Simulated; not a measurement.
{"formula": "Ca2Rh3Cu", "space_group": "R-3m", "property": "Bader charges", "method": {"name": "r²SCAN, with Bader's analysis of the density", "program": "our DFT code", "known_error": "In our tests on over 100 crystals, our DFT code's and VASP's mean charges of an element differed by 0.01 e in the median, and by about 0.3 e at most, in perchlorates, where our DFT code's match a calculation with all the electrons."}, "notes": ["A Bader charge is not an oxidation state: in a salt it's usually smaller, and in an alloy it also counts how the atoms share the space.", "Our own script averages the atoms' charges, and gives any maximum of the density on a bond between two like atoms of a non-metal or metalloid to those atoms.", "Electrons between the atoms, as in an electride, count as an atom's unless the density has a maximum there."], "caution": "The crystal's structure or ground state is in some doubt; see the notes after the results.", "structure": {"cell": {"a": 5.326, "c": 12.676}, "sites": [["Ca", "6c", 0, 0, 0.3762], ["Rh", "9d", 0.5, 0, 0.5], ["Cu", "3a", 0, 0, 0]], "relaxed_in": "r²SCAN", "starting_structure": "a calculated one from the Alexandria database"}, "values": {"mean_charges_e": {"Ca": 1.33, "Rh": -0.81, "Cu": -0.24}, "mean_basin_volumes_Å3": {"Ca": 12.8, "Rh": 21.0, "Cu": 15.3}}, "ground_state": {"method": "r²SCAN", "program": "our DFT code", "energy_above_hull_meV_per_atom": 0, "magnetic_order": "antiferromagnetic", "kind_of_order_is_decided_in_this_method": false}, "notes_on_the_results": {"notes": ["The remaining notes are on the crystal's structure and ground state.", "The magnetic order is undecided, since the lowest states are too close to rank with confidence. DFT often gives a metal weak moments that the real one lacks, so this one's may not be real.", "The ground state leaves out spin–orbit coupling, which is strong on Rh, and can change or remove the moments, and with them the order and any gap."]}, "run_times": {"this_property": ["Our DFT code, r²SCAN single point with Bader charges (12 atoms, 512 k-points, spin-polarised): 33 s on 16 vCPUs (AMD EPYC)."]}}